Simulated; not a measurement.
{"material": "amorphous Sb₃₄As₂₀Se₄₆", "family": "selector and phase-change alloys", "design": {"base": "Se", "second": "Sb", "second_percent": 34, "third": "As", "third_percent": 20, "fourth": null, "fourth_percent": 0}, "nominal_atomic_percent": {"As": 20.0, "Sb": 34.0, "Se": 46.0}, "method": "One cell of this glass, which learned potentials quenched from the melt and DFT then relaxed. One cell's values scatter about the glass's. The melts were cooled under a load, which was chosen to bring six trial glasses near their measured densities. So fast a quench leaves more disorder than a real glass has, and the composition may really crystallise or unmix. VASP then calculated the cells in r²SCAN+rVV10 at one k-point, without spin. A learned potential proposes how the ions follow a strain or a field, and directions in which it slides are pinned. That can leave one cell's modulus a fifth too high. The moduli are Voigt's averages, an upper bound. Neighbours are counted within 0.4 Å of the sum of their covalent radii but not across four-membered rings, and their means are over the atoms. The mean bond length averages each kind of bond's median. The formation energy is from the elements' crystals and molecules, with no correction. The electrons' responses are plain r²SCAN's. The spectrum is of independent electrons on a finer mesh, with the empty bands raised by HSE06's shift. Tauc's line is fitted where α is 100,000 to 400,000 per cm. The index is at 1550 nm, from that spectrum alone. The index leaves out the defects' absorption, below the Tauc gap or under 0.25 eV in r²SCAN. A nearly gapless cell's index can be a fifth from the others'.", "check_against_measurements": {"summary": "Against measurements on chalcogenide films and glasses, this method's mean error, and its root-mean-square error in a change, were: density 3% low and 4% (32 cases, and 1 with no value); Young's modulus 14% low and 20% (32 cases); index 7% high and 11% (18 cases); dielectric constant κ 4% high and 24% (8 cases, and 2 with no value); Tauc gap 22% low and 29% (27 cases). Over amorphous materials of all sorts, they were 1% high and 2% for 50 bond lengths, and 1% high and 13% for 53 coordination numbers. Between like materials the Tauc gap did no better than predicting no change. There were too few cases to judge dielectric constant κ. No formation energy or thermal conductivity was compared.", "properties": {"density": {"bar": "met", "least_change_taken_as_resolved": "10%"}, "Young's modulus": {"bar": "missed, with an error in a change of 20%, against a bar of 13% and 44% for predicting no change", "least_change_taken_as_resolved": "22%"}, "refractive index": {"bar": "missed, with an error in a change of 11%, against a bar of 3.5% and 22% for predicting no change", "least_change_taken_as_resolved": "13%"}, "mean bond length": {"bar": "missed, with an error in a change of 2.7% among films, against a bar of 2% and 22% for predicting no change", "least_change_taken_as_resolved": "4%"}, "mean coordination number": {"bar": "missed, with an error in a change of 13% (15% among films), against a bar of 10% and 69% for predicting no change", "least_change_taken_as_resolved": "17%"}}, "failed": {"Tauc gap, between like materials": "an error in a change of 29%, against a bar of 9% and 24% for predicting no change"}}, "atoms_in_the_cell": {"As": 20, "Sb": 34, "Se": 46}, "density_g_per_cm3": 5.176, "youngs_modulus_gpa": 23.102, "mean_coordination": 2.62, "mean_bond_length_angstrom": 2.613, "formation_energy_ev_per_atom": -0.101, "static_dielectric_constant": 28.539, "refractive_index": 3.518, "tauc_gap_ev": 1.207, "bulk_modulus_gpa": 16.091, "shear_modulus_gpa": 9.162, "electronic_dielectric_constant": 11.361, "hse06_gap_between_levels_at_gamma_ev": 1.368, "failures": [], "structure_from_the_learned_potential": {"cubic_cell_side_angstrom": 14.354, "positions_angstrom": {"As": [[5.006, 8.542, 10.823], [0.227, 9.156, 6.504], [3.243, 3.008, 11.145], [12.08, 12.328, 2.668], [0.811, 3.052, 1.875], [11.952, 10.188, 7.914], [8.077, 4.045, 5.615], [11.003, 8.051, 7.127], [12.269, 8.627, 3.584], [10.296, 9.071, 4.939], [6.459, 5.554, 11.354], [2.756, 11.521, 11.382], [14.141, 10.044, 4.269], [6.432, 7.659, 12.67], [3.644, 4.607, 0.683], [13.26, 7.112, 6.815], [12.887, 12.042, 4.968], [10.819, 11.245, 6.011], [4.696, 6.294, 9.835], [3.886, 2.733, 13.506]], "Sb": [[1.688, 4.15, 5.73], [8.915, 2.493, 2.24], [7.008, 6.337, 2.326], [12.813, 4.889, 8.987], [2.519, 8.013, 5.776], [9.003, 2.992, 10.559], [6.44, 14.048, 9.412], [1.086, 11.792, 0.153], [10.249, 10.582, 9.943], [11.108, 1.991, 7.568], [4.442, 1.249, 6.376], [11.996, 5.057, 1.21], [1.737, 10.789, 8.974], [0.089, 1.825, 13.881], [3.446, 2.633, 2.527], [8.427, 6.518, 9.786], [5.195, 11.436, 6.244], [0.522, 0.392, 8.004], [11.927, 9.483, 0.993], [11.809, 0.708, 2.338], [13.795, 12.555, 11.066], [3.34, 13.203, 3.082], [6.038, 9.821, 2.744], [9.197, 4.683, 12.941], [2.859, 8.997, 12.351], [5.935, 6.935, 6.469], [1.077, 5.482, 0.636], [9.224, 13.227, 0.492], [6.444, 1.369, 13.03], [8.38, 13.564, 6.175], [13.044, 6.105, 4.341], [13.473, 7.887, 11.797], [11.164, 13.355, 10.28], [5.501, 12.228, 13.64]], "Se": [[13.579, 2.437, 7.024], [8.022, 6.423, 4.896], [4.119, 13.741, 8.217], [2.908, 5.408, 11.149], [12.185, 13.61, 7.921], [2.395, 0.418, 4.936], [7.619, 11.94, 8.147], [2.518, 2.524, 7.784], [6.175, 13.498, 4.743], [7.276, 8.252, 8.256], [0.475, 0.635, 10.585], [7.218, 3.584, 14.25], [4.755, 7.576, 2.871], [3.351, 10.931, 4.315], [10.881, 4.7, 7.285], [4.288, 10.083, 0.084], [11.2, 3.269, 13.857], [6.943, 9.699, 5.227], [11.614, 2.568, 10.214], [11.629, 6.737, 10.375], [0.437, 4.126, 12.745], [3.714, 9.419, 7.958], [9.678, 12.021, 2.812], [2.261, 6.0, 7.416], [9.922, 5.046, 2.739], [0.946, 8.443, 9.904], [6.445, 4.451, 7.336], [5.153, 11.746, 11.084], [13.496, 2.471, 3.441], [5.573, 2.484, 10.564], [0.806, 13.134, 2.363], [0.137, 9.368, 0.629], [2.513, 0.813, 13.886], [8.776, 0.779, 11.9], [10.289, 1.306, 4.347], [12.058, 10.063, 11.894], [1.135, 6.489, 3.679], [8.578, 8.267, 11.737], [6.86, 2.957, 3.801], [13.333, 12.991, 13.6], [4.002, 4.147, 4.559], [7.95, 11.369, 13.493], [7.227, 0.16, 1.394], [11.354, 7.177, 14.171], [8.144, 8.547, 1.725], [7.703, 1.27, 7.654]]}}, "structure_relaxed_by_dft": {"cubic_cell_side_angstrom": 14.381, "positions_angstrom": {"As": [[4.943, 8.359, 10.835], [0.102, 9.233, 6.512], [3.246, 2.667, 11.183], [12.119, 12.568, 2.656], [0.681, 3.369, 2.179], [11.682, 10.226, 7.939], [8.043, 4.018, 5.758], [10.671, 8.2, 6.95], [12.243, 8.749, 3.454], [10.208, 9.299, 4.724], [6.215, 5.345, 11.521], [2.851, 11.417, 11.357], [14.179, 10.048, 4.194], [6.312, 7.499, 12.755], [3.334, 4.795, 0.39], [12.951, 7.32, 6.57], [13.0, 12.097, 4.923], [10.858, 11.386, 5.916], [4.603, 6.085, 9.822], [3.993, 2.783, 13.545]], "Sb": [[1.669, 4.079, 5.737], [9.006, 2.627, 2.452], [7.046, 6.172, 2.508], [12.874, 5.648, 8.726], [2.286, 7.887, 5.754], [9.132, 3.057, 10.961], [6.377, 14.331, 9.575], [1.164, 11.8, 14.338], [9.858, 10.86, 9.795], [11.197, 2.272, 7.747], [4.626, 1.205, 6.275], [12.935, 5.403, 0.941], [1.731, 10.716, 8.965], [0.38, 1.571, 0.18], [3.313, 2.968, 2.449], [8.252, 6.174, 9.922], [5.307, 11.406, 6.44], [0.483, 0.393, 7.876], [11.946, 9.685, 0.846], [11.97, 0.931, 2.554], [13.693, 12.334, 10.954], [3.533, 13.03, 3.088], [6.168, 9.731, 2.798], [9.436, 4.758, 13.385], [2.833, 8.91, 12.378], [5.983, 7.036, 6.545], [0.985, 5.515, 13.579], [9.241, 13.132, 0.472], [6.624, 1.238, 13.353], [8.58, 13.667, 6.316], [12.805, 6.159, 4.1], [13.132, 8.101, 11.821], [11.177, 13.463, 10.154], [5.578, 12.089, 13.509]], "Se": [[13.726, 2.722, 7.504], [8.077, 6.408, 5.016], [4.214, 13.78, 8.17], [2.689, 5.035, 10.861], [12.179, 13.751, 7.792], [2.655, 0.514, 4.689], [7.85, 11.957, 8.167], [2.647, 2.441, 7.66], [6.329, 13.391, 4.884], [7.3, 8.151, 8.506], [0.634, 0.272, 10.418], [7.332, 3.553, 0.037], [4.769, 7.618, 3.043], [3.225, 11.114, 4.786], [10.876, 4.862, 7.278], [4.284, 10.014, 0.05], [11.736, 3.619, 13.816], [7.022, 9.627, 5.316], [11.608, 2.707, 10.339], [11.351, 7.264, 10.086], [0.464, 3.201, 12.512], [3.622, 9.276, 7.951], [9.724, 12.22, 2.91], [1.919, 5.975, 7.476], [9.756, 5.101, 2.498], [0.763, 8.499, 10.017], [6.404, 4.494, 7.432], [5.238, 11.519, 10.962], [13.968, 1.974, 3.838], [5.632, 2.468, 10.502], [0.985, 12.956, 2.285], [0.104, 9.398, 0.419], [2.853, 0.767, 14.281], [8.915, 0.74, 12.186], [10.436, 1.551, 4.532], [11.809, 10.281, 12.014], [0.92, 6.47, 3.667], [8.543, 7.936, 11.868], [6.846, 2.946, 3.919], [13.474, 13.113, 13.438], [3.94, 4.442, 4.514], [8.013, 11.162, 13.604], [7.162, 14.345, 1.339], [11.37, 7.335, 14.279], [8.169, 8.375, 1.762], [7.799, 1.327, 7.829]]}}, "run_times": ["melt and quench on a learned NEP in LAMMPS, and an anneal on PET-MAD-S 1.6, 6 runs (100 atoms): 1,085 to 1,165 s each on 4 vCPUs (AMD EPYC).", "r²SCAN+rVV10 relaxation in VASP, 6 runs (100 atoms): 629 to 1,639 s each on 16 vCPUs (AMD EPYC, Intel Xeon).", "r²SCAN response to a field in VASP, 4 runs (100 atoms): 1,336 to 2,463 s each on 16 vCPUs (AMD EPYC).", "r²SCAN+rVV10 force constants in VASP, 4 runs (100 atoms): 361 to 619 s each on 16 vCPUs (AMD EPYC).", "r²SCAN+rVV10 elastic constants in VASP, 6 runs (100 atoms): 469 to 1,811 s each on 16 vCPUs (AMD EPYC, Intel Xeon).", "HSE06 levels in VASP, 4 runs (100 atoms): 139 to 231 s each on 16 vCPUs (AMD EPYC).", "r²SCAN optical spectrum in VASP, 4 runs (100 atoms): 389 to 583 s each on 16 vCPUs (AMD EPYC)."]}